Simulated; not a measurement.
{"material": "amorphous Dy₁O₀.₉₁N₀.₃₉ on 4H-SiC", "family": "amorphous insulators on GaN and silicon carbide", "design": {"channel": "4H-SiC", "host": "Dy", "guest": null, "share": 0.4, "nitrogen": 0.3}, "what": "one periodic stack of amorphous Dy₁O₀.₉₁N₀.₃₉ and 4H-SiC(0001), with two interfaces", "formula": "Dy41C120H24N19O45Si120", "method": "Quenched from the melt with the learned potential PET-MAD, and partly relaxed in r²SCAN (our DFT code) with the channel's inner planes held. The barriers use this stack's line-up, HSE06 edges for the channel, and dielectric-dependent PBE0 edges for the vibrating glass. The channel is two mirrored halves, whose backs are capped with hydrogen and face each other across a gap.", "check_against_measurements": {"summary": "Barriers for holes were compared with 18 photoemission values from three groups, mostly of simple oxides on GaN. A change of insulator within one group's values was 0.63 eV off, against 1.03 eV for predicting no change, but among the metal oxides alone it was hardly better than predicting no change. Barriers for electrons failed the same check (1.6 eV off, no better than no change), and oxynitrides, the interface's own dipole and the other properties are unchecked.", "properties": {"barrier for holes": {"bar": "missed, with an error in a change of 0.63 eV, where 0.5 was allowed and predicting no change gives 1.03", "least_change_taken_as_resolved": "0.65 eV"}}, "failed": {"barrier for electrons": "an error in a change of 1.63 eV, against a bar of 0.50 and 1.60 for predicting no change"}}, "known_limit": "Against 12 measured cases on GaN and SiC, ten of this method's conduction edges were within about 0.8 eV, as often high as low. MgO's was about 3 eV too low, and that of an oxide of Al and Ti 1.5 eV too high. So a change in the barrier for electrons between insulators was no better than predicting none. Where our DFT code holds a lanthanide's 4f shell in the core, it uses pslibrary's PAW files with an added f projector. That projector was set by agreement with VASP, so a repeat in VASP isn't wholly independent.", "caveats": ["The learned potential treated Dy as Y. DFT has Dy with its 4f shell in the core, so the edges leave out any 4f levels.", "By our own rule, a cell is partly crystallised if its cations' strongest Bragg peak is over half a perfect crystal's. Glassy ones have 0.15 to 0.4 of it, and some lie between.", "The hybrid's gaps of these glasses can miss those of real films by about 2 eV either way. Silica's is 9.9 eV against a measured 8.9 (Afanas'ev and Stesmans, 2000), and MgO's barriers on GaN are 2.3 eV for holes and 0.1 for electrons, against a measured 1.2 and 2.8 (Supardan and colleagues, 2019)."], "quench_ps": 13.8, "partly_crystallised": false, "strongest_bragg_peak_of_the_cations": 0.301, "barriers_ev": {"electrons": 0.014, "holes": 0.072}, "r2scan_gap_at_one_k_point_ev": 0.486, "largest_force_left_ev_angstrom": 0.134, "structure_from_learned_potential": {"lattice_angstrom": [[9.228, 5.328, 0.0], [-9.228, 5.328, 0.0], [0.0, 0.0, 47.477]], "sites_fractional": [["Si", 0.0018, 0.5063, 0.5805], ["Si", 0.1845, 0.8423, 0.5804], ["Si", 0.0024, 0.0, 0.5781], ["Si", 0.1543, 0.3267, 0.5765], ["Si", 0.327, 0.6547, 0.5773], ["Si", 0.3309, 0.1784, 0.5767], ["Si", 0.5002, 0.5008, 0.5764], ["Si", 0.6618, 0.8316, 0.5783], ["Si", 0.5062, 0.0036, 0.5764], ["Si", 0.6657, 0.3332, 0.5795], ["Si", 0.8421, 0.6737, 0.5781], ["Si", 0.8335, 0.1689, 0.5764], ["C", 0.1687, 0.6684, 0.5647], ["C", 0.3409, 0.0111, 0.5646], ["C", 0.1619, 0.1659, 0.5629], ["C", 0.3295, 0.4929, 0.5634], ["C", 0.4954, 0.8296, 0.5645], ["C", 0.5025, 0.3368, 0.5635], ["C", 0.6696, 0.6695, 0.5647], ["C", 0.8315, 0.9979, 0.5648], ["C", 0.6681, 0.1696, 0.5635], ["C", 0.833, 0.5019, 0.5653], ["C", 0.0092, 0.8367, 0.5649], ["C", 0.9967, 0.3379, 0.5636], ["Si", 0.1665, 0.6668, 0.5251], ["Si", 0.3343, 0.0018, 0.5247], ["Si", 0.1657, 0.1662, 0.5239], ["Si", 0.3322, 0.4984, 0.5241], ["Si", 0.4988, 0.8324, 0.5245], ["Si", 0.5009, 0.3339, 0.5243], ["Si", 0.6677, 0.6674, 0.5246], ["Si", 0.8329, 0.9999, 0.5247], ["Si", 0.6674, 0.1678, 0.5242], ["Si", 0.8334, 0.5003, 0.5253], ["Si", 0.0022, 0.8337, 0.5251], ["Si", 0.9988, 0.3342, 0.5243], ["C", 0.1667, 0.5, 0.511], ["C", 0.3333, 0.8333, 0.511], ["C", 0.1667, 1.0, 0.511], ["C", 0.3333, 0.3333, 0.511], ["C", 0.5, 0.6667, 0.511], ["C", 0.5, 0.1667, 0.511], ["C", 0.6667, 0.5, 0.511], ["C", 0.8333, 0.8333, 0.511], ["C", 0.6667, 1.0, 0.511], ["C", 0.8333, 0.3333, 0.511], ["C", 0.0, 0.6667, 0.511], ["C", 0.0, 0.1667, 0.511], ["Si", 0.1667, 0.5, 0.4711], ["Si", 0.3333, 0.8333, 0.4711], ["Si", 0.1667, 1.0, 0.4711], ["Si", 0.3333, 0.3333, 0.4711], ["Si", 0.5, 0.6667, 0.4711], ["Si", 0.5, 0.1667, 0.4711], ["Si", 0.6667, 0.5, 0.4711], ["Si", 0.8333, 0.8333, 0.4711], ["Si", 0.6667, 1.0, 0.4711], ["Si", 0.8333, 0.3333, 0.4711], ["Si", 0.0, 0.6667, 0.4711], ["Si", 0.0, 0.1667, 0.4711], ["C", 0.1667, 0.6667, 0.4579], ["C", 0.3333, 0.0, 0.4579], ["C", 0.1667, 0.1667, 0.4579], ["C", 0.3333, 0.5, 0.4579], ["C", 0.5, 0.8333, 0.4579], ["C", 0.5, 0.3333, 0.4579], ["C", 0.6667, 0.6667, 0.4579], ["C", 0.8333, 0.0, 0.4579], ["C", 0.6667, 0.1667, 0.4579], ["C", 0.8333, 0.5, 0.4579], ["C", 0.0, 0.8333, 0.4579], ["C", 0.0, 0.3333, 0.4579], ["Si", 0.1667, 0.6667, 0.4181], ["Si", 0.3333, 0.0, 0.4181], ["Si", 0.1667, 0.1667, 0.4181], ["Si", 0.3333, 0.5, 0.4181], ["Si", 0.5, 0.8333, 0.4181], ["Si", 0.5, 0.3333, 0.4181], ["Si", 0.6667, 0.6667, 0.4181], ["Si", 0.8333, 0.0, 0.4181], ["Si", 0.6667, 0.1667, 0.4181], ["Si", 0.8333, 0.5, 0.4181], ["Si", 0.0, 0.8333, 0.4181], ["Si", 0.0, 0.3333, 0.4181], ["C", 1.0, 0.5, 0.405], ["C", 0.1667, 0.8333, 0.405], ["C", 0.0, 0.0, 0.405], ["C", 0.1667, 0.3333, 0.405], ["C", 0.3333, 0.6667, 0.405], ["C", 0.3333, 0.1667, 0.405], ["C", 0.5, 0.5, 0.405], ["C", 0.6667, 0.8333, 0.405], ["C", 0.5, 1.0, 0.405], ["C", 0.6667, 0.3333, 0.405], ["C", 0.8333, 0.6667, 0.405], ["C", 0.8333, 0.1667, 0.405], ["Si", 1.0, 0.5, 0.3651], ["Si", 0.1667, 0.8333, 0.3651], ["Si", 0.0, 0.0, 0.3651], ["Si", 0.1667, 0.3333, 0.3651], ["Si", 0.3333, 0.6667, 0.3651], ["Si", 0.3333, 0.1667, 0.3651], ["Si", 0.5, 0.5, 0.3651], ["Si", 0.6667, 0.8333, 0.3651], ["Si", 0.5, 1.0, 0.3651], ["Si", 0.6667, 0.3333, 0.3651], ["Si", 0.8333, 0.6667, 0.3651], ["Si", 0.8333, 0.1667, 0.3651], ["C", 0.1667, 0.6667, 0.3518], ["C", 0.3333, 0.0, 0.3518], ["C", 0.1667, 0.1667, 0.3518], ["C", 0.3333, 0.5, 0.3518], ["C", 0.5, 0.8333, 0.3518], ["C", 0.5, 0.3333, 0.3518], ["C", 0.6667, 0.6667, 0.3518], ["C", 0.8333, 0.0, 0.3518], ["C", 0.6667, 0.1667, 0.3518], ["C", 0.8333, 0.5, 0.3518], ["C", 0.0, 0.8333, 0.3518], ["C", 0.0, 0.3333, 0.3518], ["H", 0.1667, 0.6667, 0.3293], ["H", 0.3333, 0.0, 0.3293], ["H", 0.1667, 0.1667, 0.3293], ["H", 0.3333, 0.5, 0.3293], ["H", 0.5, 0.8333, 0.3293], ["H", 0.5, 0.3333, 0.3293], ["H", 0.6667, 0.6667, 0.3293], ["H", 0.8333, 0.0, 0.3293], ["H", 0.6667, 0.1667, 0.3293], ["H", 0.8333, 0.5, 0.3293], ["H", 0.0, 0.8333, 0.3293], ["H", 0.0, 0.3333, 0.3293], ["Si", 0.0002, 0.5047, 0.9983], ["Si", 0.1702, 0.8381, 0.0006], ["Si", 0.0011, 0.9964, 0.0002], ["Si", 0.1679, 0.3415, 0.9957], ["Si", 0.3297, 0.668, 0.0009], ["Si", 0.336, 0.1698, 0.0068], ["Si", 0.4962, 0.5103, 0.998], ["Si", 0.6699, 0.8346, 0.0076], ["Si", 0.5155, 0.0029, 0.9959], ["Si", 0.6677, 0.3331, 0.9988], ["Si", 0.8326, 0.6672, 0.9991], ["Si", 0.8362, 0.174, 0.998], ["C", 0.1659, 0.6705, 0.0137], ["C", 0.3425, 0.0039, 0.0121], ["C", 0.1668, 0.1694, 0.0118], ["C", 0.3298, 0.5014, 0.0132], ["C", 0.501, 0.8343, 0.0134], ["C", 0.5019, 0.34, 0.0119], ["C", 0.6673, 0.6666, 0.0146], ["C", 0.8374, 0.0054, 0.0127], ["C", 0.6696, 0.1689, 0.0125], ["C", 0.8321, 0.5, 0.0127], ["C", 0.0017, 0.8337, 0.0138], ["C", 0.0018, 0.3371, 0.012], ["Si", 0.1655, 0.6663, 0.053], ["Si", 0.3357, 0.0003, 0.0531], ["Si", 0.1663, 0.1677, 0.053], ["Si", 0.332, 0.4999, 0.0526], ["Si", 0.4997, 0.8335, 0.0536], ["Si", 0.501, 0.3354, 0.0531], ["Si", 0.6664, 0.6659, 0.0539], ["Si", 0.8345, 0.0016, 0.0534], ["Si", 0.6676, 0.1674, 0.0523], ["Si", 0.8336, 0.4996, 0.0524], ["Si", 1.0, 0.8326, 0.0531], ["Si", 0.0005, 0.3348, 0.0519], ["C", 0.1667, 0.5, 0.0662], ["C", 0.3333, 0.8333, 0.0662], ["C", 0.1667, 1.0, 0.0662], ["C", 0.3333, 0.3333, 0.0662], ["C", 0.5, 0.6667, 0.0662], ["C", 0.5, 0.1667, 0.0662], ["C", 0.6667, 0.5, 0.0662], ["C", 0.8333, 0.8333, 0.0662], ["C", 0.6667, 1.0, 0.0662], ["C", 0.8333, 0.3333, 0.0662], ["C", 0.0, 0.6667, 0.0662], ["C", 0.0, 0.1667, 0.0662], ["Si", 0.1667, 0.5, 0.1061], ["Si", 0.3333, 0.8333, 0.1061], ["Si", 0.1667, 1.0, 0.1061], ["Si", 0.3333, 0.3333, 0.1061], ["Si", 0.5, 0.6667, 0.1061], ["Si", 0.5, 0.1667, 0.1061], ["Si", 0.6667, 0.5, 0.1061], ["Si", 0.8333, 0.8333, 0.1061], ["Si", 0.6667, 1.0, 0.1061], ["Si", 0.8333, 0.3333, 0.1061], ["Si", 0.0, 0.6667, 0.1061], ["Si", 0.0, 0.1667, 0.1061], ["C", 0.1667, 0.6667, 0.1194], ["C", 0.3333, 0.0, 0.1194], ["C", 0.1667, 0.1667, 0.1194], ["C", 0.3333, 0.5, 0.1194], ["C", 0.5, 0.8333, 0.1194], ["C", 0.5, 0.3333, 0.1194], ["C", 0.6667, 0.6667, 0.1194], ["C", 0.8333, 0.0, 0.1194], ["C", 0.6667, 0.1667, 0.1194], ["C", 0.8333, 0.5, 0.1194], ["C", 0.0, 0.8333, 0.1194], ["C", 0.0, 0.3333, 0.1194], ["Si", 0.1667, 0.6667, 0.1591], ["Si", 0.3333, 0.0, 0.1591], ["Si", 0.1667, 0.1667, 0.1591], ["Si", 0.3333, 0.5, 0.1591], ["Si", 0.5, 0.8333, 0.1591], ["Si", 0.5, 0.3333, 0.1591], ["Si", 0.6667, 0.6667, 0.1591], ["Si", 0.8333, 0.0, 0.1591], ["Si", 0.6667, 0.1667, 0.1591], ["Si", 0.8333, 0.5, 0.1591], ["Si", 0.0, 0.8333, 0.1591], ["Si", 0.0, 0.3333, 0.1591], ["C", 1.0, 0.5, 0.1722], ["C", 0.1667, 0.8333, 0.1722], ["C", 0.0, 0.0, 0.1722], ["C", 0.1667, 0.3333, 0.1722], ["C", 0.3333, 0.6667, 0.1722], ["C", 0.3333, 0.1667, 0.1722], ["C", 0.5, 0.5, 0.1722], ["C", 0.6667, 0.8333, 0.1722], ["C", 0.5, 1.0, 0.1722], ["C", 0.6667, 0.3333, 0.1722], ["C", 0.8333, 0.6667, 0.1722], ["C", 0.8333, 0.1667, 0.1722], ["Si", 1.0, 0.5, 0.2121], ["Si", 0.1667, 0.8333, 0.2121], ["Si", 0.0, 0.0, 0.2121], ["Si", 0.1667, 0.3333, 0.2121], ["Si", 0.3333, 0.6667, 0.2121], ["Si", 0.3333, 0.1667, 0.2121], ["Si", 0.5, 0.5, 0.2121], ["Si", 0.6667, 0.8333, 0.2121], ["Si", 0.5, 1.0, 0.2121], ["Si", 0.6667, 0.3333, 0.2121], ["Si", 0.8333, 0.6667, 0.2121], ["Si", 0.8333, 0.1667, 0.2121], ["C", 0.1667, 0.6667, 0.2254], ["C", 0.3333, 0.0, 0.2254], ["C", 0.1667, 0.1667, 0.2254], ["C", 0.3333, 0.5, 0.2254], ["C", 0.5, 0.8333, 0.2254], ["C", 0.5, 0.3333, 0.2254], ["C", 0.6667, 0.6667, 0.2254], ["C", 0.8333, 0.0, 0.2254], ["C", 0.6667, 0.1667, 0.2254], ["C", 0.8333, 0.5, 0.2254], ["C", 0.0, 0.8333, 0.2254], ["C", 0.0, 0.3333, 0.2254], ["H", 0.1667, 0.6667, 0.248], ["H", 0.3333, 0.0, 0.248], ["H", 0.1667, 0.1667, 0.248], ["H", 0.3333, 0.5, 0.248], ["H", 0.5, 0.8333, 0.248], ["H", 0.5, 0.3333, 0.248], ["H", 0.6667, 0.6667, 0.248], ["H", 0.8333, 0.0, 0.248], ["H", 0.6667, 0.1667, 0.248], ["H", 0.8333, 0.5, 0.248], ["H", 0.0, 0.8333, 0.248], ["H", 0.0, 0.3333, 0.248], ["Dy", 0.8298, 0.9157, 0.8869], ["Dy", 0.3184, 0.7066, 0.6999], ["O", 0.4344, 0.9474, 0.7291], ["N", 0.2288, 0.8616, 0.6152], ["O", 0.483, 0.8016, 0.8474], ["Dy", 0.5606, 0.1754, 0.7611], ["O", 0.427, 0.608, 0.7323], ["O", 0.1824, 0.8585, 0.9664], ["O", 0.236, 0.2295, 0.8592], ["Dy", 0.8505, 0.3319, 0.6398], ["O", 0.4349, 0.0808, 0.9086], ["O", 0.0443, 0.9866, 0.9064], ["N", 0.6882, 0.3954, 0.7821], ["Dy", 0.0269, 0.861, 0.8184], ["Dy", 0.6706, 0.74, 0.6969], ["O", 0.8518, 0.6877, 0.613], ["O", 0.3256, 0.207, 0.6106], ["O", 0.9124, 0.2449, 0.8308], ["O", 0.7412, 0.2809, 0.7276], ["Dy", 0.6826, 0.1977, 0.9279], ["N", 0.4434, 0.279, 0.7307], ["O", 0.548, 0.5014, 0.6762], ["N", 0.6519, 0.3196, 0.6156], ["Dy", 0.885, 0.8384, 0.7558], ["O", 0.9998, 0.7291, 0.7787], ["O", 0.8374, 0.1727, 0.9635], ["O", 0.0095, 0.5196, 0.9643], ["O", 0.144, 0.6222, 0.7361], ["Dy", 0.5632, 0.846, 0.7583], ["Dy", 0.4183, 0.9228, 0.8171], ["Dy", 0.2139, 0.8358, 0.757], ["Dy", 0.7137, 0.5338, 0.8696], ["O", 0.3291, 0.6846, 0.9668], ["Dy", 0.1721, 0.5311, 0.9361], ["Dy", 0.2187, 0.501, 0.7646], ["Dy", 0.2193, 0.1601, 0.7637], ["N", 0.5469, 0.8376, 0.6772], ["O", 0.1252, 0.3119, 0.6102], ["Dy", 0.8911, 0.4976, 0.7535], ["N", 0.5354, 0.5519, 0.8461], ["Dy", 0.0026, 0.8119, 0.9387], ["N", 0.6659, 0.6992, 0.9061], ["Dy", 0.3103, 0.0524, 0.7004], ["O", 0.3385, 0.7496, 0.7842], ["O", 0.1246, 0.7414, 0.9103], ["Dy", 0.3482, 0.8884, 0.9341], ["O", 0.2682, 0.5146, 0.6747], ["Dy", 0.4352, 0.631, 0.8777], ["N", 0.7728, 0.9478, 0.7277], ["Dy", 0.0478, 0.714, 0.6414], ["Dy", 0.4211, 0.3396, 0.8281], ["O", 0.5342, 0.1637, 0.676], ["N", 0.6651, 0.7309, 0.7788], ["O", 0.7527, 0.5955, 0.7294], ["N", 0.8228, 0.6715, 0.9643], ["Dy", 0.0467, 0.2749, 0.866], ["Dy", 0.8885, 0.1507, 0.7882], ["Dy", 0.5583, 0.7498, 0.9455], ["Dy", 0.6757, 0.5201, 0.6366], ["O", 0.2255, 0.1887, 0.6792], ["O", 0.3365, 0.0414, 0.7848], ["Dy", 0.2546, 0.0562, 0.8814], ["Dy", 0.6622, 0.0584, 0.6983], ["O", 0.6043, 0.3233, 0.8452], ["O", 0.8466, 0.8293, 0.8467], ["Dy", 0.4323, 0.1193, 0.6329], ["O", 0.1465, 0.2896, 0.7358], ["O", 0.8562, 0.1497, 0.6693], ["N", 0.218, 0.8953, 0.8471], ["Dy", 0.6438, 0.7632, 0.823], ["O", 0.9993, 0.0005, 0.6119], ["N", 0.1636, 0.3471, 0.96], ["O", 0.656, 0.3223, 0.9645], ["N", 0.8758, 0.146, 0.8996], ["O", 0.8248, 0.4895, 0.6658], ["O", 0.9993, 0.9886, 0.9661], ["Dy", 0.5674, 0.5024, 0.7625], ["N", 0.0037, 0.518, 0.6161], ["Dy", 0.8319, 0.9757, 0.6385], ["O", 0.9887, 0.3938, 0.7791], ["Dy", 0.0009, 0.1518, 0.9387], ["O", 0.4982, 0.5025, 0.611], ["N", 0.4987, 0.5392, 0.9634], ["Dy", 0.9999, 0.075, 0.7027], ["O", 0.9151, 0.5745, 0.8465], ["O", 0.1793, 0.5011, 0.8816], ["O", 0.2504, 0.8313, 0.6733], ["Dy", 0.6538, 0.5022, 0.9394], ["Dy", 0.6498, 0.3849, 0.7005], ["O", 0.3443, 0.3875, 0.7865], ["Dy", 0.3325, 0.3902, 0.7052], ["N", 0.5399, 0.9909, 0.961], ["Dy", 0.1232, 0.6749, 0.868], ["N", 0.6358, 0.0383, 0.7901], ["O", 0.6463, 0.8293, 0.6129], ["O", 0.3927, 0.7242, 0.9154], ["N", 0.0068, 0.0222, 0.7896], ["O", 0.8728, 0.8733, 0.6741], ["Dy", 0.7932, 0.3664, 0.8208], ["O", 0.3271, 0.6242, 0.6115], ["Dy", 0.2986, 0.4166, 0.6366], ["Dy", 0.4255, 0.8137, 0.6362], ["O", 0.5309, 0.0119, 0.6111], ["O", 0.7168, 0.4039, 0.9058], ["N", 0.1183, 0.9731, 0.7305]]}, "structure_after_r2scan": {"lattice_angstrom": [[9.228, 5.328, 0.0], [-9.228, 5.328, 0.0], [0.0, 0.0, 47.477]], "sites_fractional": [["Si", 0.0002, 0.5084, 0.5805], ["Si", 0.1737, 0.842, 0.5811], ["Si", 0.0033, 0.0025, 0.5774], ["Si", 0.1541, 0.3266, 0.5766], ["Si", 0.3302, 0.6604, 0.5784], ["Si", 0.3331, 0.18, 0.5769], ["Si", 0.507, 0.5031, 0.577], ["Si", 0.6612, 0.8344, 0.5774], ["Si", 0.4985, 0.0004, 0.5774], ["Si", 0.6676, 0.331, 0.5792], ["Si", 0.8379, 0.6738, 0.5786], ["Si", 0.8324, 0.1668, 0.5682], ["C", 0.1688, 0.6703, 0.5658], ["C", 0.3357, 0.0088, 0.5651], ["C", 0.1636, 0.168, 0.563], ["C", 0.3313, 0.495, 0.565], ["C", 0.495, 0.8315, 0.5644], ["C", 0.5045, 0.337, 0.5637], ["C", 0.6698, 0.6724, 0.5644], ["C", 0.8324, 0.9989, 0.5637], ["C", 0.6645, 0.1649, 0.5633], ["C", 0.8326, 0.5031, 0.5654], ["C", 0.0041, 0.8363, 0.5649], ["C", 0.9962, 0.3382, 0.5633], ["Si", 0.1667, 0.6679, 0.5255], ["Si", 0.333, 0.001, 0.5251], ["Si", 0.1667, 0.1666, 0.524], ["Si", 0.3331, 0.4986, 0.5248], ["Si", 0.4979, 0.8321, 0.5246], ["Si", 0.5014, 0.3344, 0.5244], ["Si", 0.6673, 0.6673, 0.5246], ["Si", 0.833, 0.9987, 0.5234], ["Si", 0.6654, 0.1665, 0.5233], ["Si", 0.8333, 0.5013, 0.5254], ["Si", 0.0016, 0.8334, 0.5251], ["Si", 0.9998, 0.3353, 0.5233], ["C", 0.1667, 0.5, 0.511], ["C", 0.3333, 0.8333, 0.511], ["C", 0.1667, 1.0, 0.511], ["C", 0.3333, 0.3333, 0.511], ["C", 0.5, 0.6667, 0.511], ["C", 0.5, 0.1667, 0.511], ["C", 0.6667, 0.5, 0.511], ["C", 0.8333, 0.8333, 0.511], ["C", 0.6667, 1.0, 0.511], ["C", 0.8333, 0.3333, 0.511], ["C", 0.0, 0.6667, 0.511], ["C", 0.0, 0.1667, 0.511], ["Si", 0.1667, 0.5, 0.4711], ["Si", 0.3333, 0.8333, 0.4711], ["Si", 0.1667, 1.0, 0.4711], ["Si", 0.3333, 0.3333, 0.4711], ["Si", 0.5, 0.6667, 0.4711], ["Si", 0.5, 0.1667, 0.4711], ["Si", 0.6667, 0.5, 0.4711], ["Si", 0.8333, 0.8333, 0.4711], ["Si", 0.6667, 1.0, 0.4711], ["Si", 0.8333, 0.3333, 0.4711], ["Si", 0.0, 0.6667, 0.4711], ["Si", 0.0, 0.1667, 0.4711], ["C", 0.1667, 0.6667, 0.4579], ["C", 0.3333, 0.0, 0.4579], ["C", 0.1667, 0.1667, 0.4579], ["C", 0.3333, 0.5, 0.4579], ["C", 0.5, 0.8333, 0.4579], ["C", 0.5, 0.3333, 0.4579], ["C", 0.6667, 0.6667, 0.4579], ["C", 0.8333, 0.0, 0.4579], ["C", 0.6667, 0.1667, 0.4579], ["C", 0.8333, 0.5, 0.4579], ["C", 0.0, 0.8333, 0.4579], ["C", 0.0, 0.3333, 0.4579], ["Si", 0.1667, 0.6667, 0.4181], ["Si", 0.3333, 0.0, 0.4181], ["Si", 0.1667, 0.1667, 0.4181], ["Si", 0.3333, 0.5, 0.4181], ["Si", 0.5, 0.8333, 0.4181], ["Si", 0.5, 0.3333, 0.4181], ["Si", 0.6667, 0.6667, 0.4181], ["Si", 0.8333, 0.0, 0.4181], ["Si", 0.6667, 0.1667, 0.4181], ["Si", 0.8333, 0.5, 0.4181], ["Si", 0.0, 0.8333, 0.4181], ["Si", 0.0, 0.3333, 0.4181], ["C", 1.0, 0.5, 0.405], ["C", 0.1667, 0.8333, 0.405], ["C", 0.0, 0.0, 0.405], ["C", 0.1667, 0.3333, 0.405], ["C", 0.3333, 0.6667, 0.405], ["C", 0.3333, 0.1667, 0.405], ["C", 0.5, 0.5, 0.405], ["C", 0.6667, 0.8333, 0.405], ["C", 0.5, 1.0, 0.405], ["C", 0.6667, 0.3333, 0.405], ["C", 0.8333, 0.6667, 0.405], ["C", 0.8333, 0.1667, 0.405], ["Si", 1.0, 0.5, 0.3651], ["Si", 0.1667, 0.8333, 0.3651], ["Si", 0.0, 0.0, 0.3651], ["Si", 0.1667, 0.3333, 0.3651], ["Si", 0.3333, 0.6667, 0.3651], ["Si", 0.3333, 0.1667, 0.3651], ["Si", 0.5, 0.5, 0.3651], ["Si", 0.6667, 0.8333, 0.3651], ["Si", 0.5, 1.0, 0.3651], ["Si", 0.6667, 0.3333, 0.3651], ["Si", 0.8333, 0.6667, 0.3651], ["Si", 0.8333, 0.1667, 0.3651], ["C", 0.1667, 0.6667, 0.3518], ["C", 0.3333, 0.0, 0.3518], ["C", 0.1667, 0.1667, 0.3518], ["C", 0.3333, 0.5, 0.3518], ["C", 0.5, 0.8333, 0.3518], ["C", 0.5, 0.3333, 0.3518], ["C", 0.6667, 0.6667, 0.3518], ["C", 0.8333, 0.0, 0.3518], ["C", 0.6667, 0.1667, 0.3518], ["C", 0.8333, 0.5, 0.3518], ["C", 0.0, 0.8333, 0.3518], ["C", 0.0, 0.3333, 0.3518], ["H", 0.1667, 0.6667, 0.3293], ["H", 0.3333, 0.0, 0.3293], ["H", 0.1667, 0.1667, 0.3293], ["H", 0.3333, 0.5, 0.3293], ["H", 0.5, 0.8333, 0.3293], ["H", 0.5, 0.3333, 0.3293], ["H", 0.6667, 0.6667, 0.3293], ["H", 0.8333, 0.0, 0.3293], ["H", 0.6667, 0.1667, 0.3293], ["H", 0.8333, 0.5, 0.3293], ["H", 0.0, 0.8333, 0.3293], ["H", 0.0, 0.3333, 0.3293], ["Si", 0.0001, 0.5006, 0.9979], ["Si", 0.1673, 0.8336, 0.0002], ["Si", 0.9987, 0.9916, 0.0004], ["Si", 0.1648, 0.3325, 0.9962], ["Si", 0.328, 0.663, 0.0012], ["Si", 0.3344, 0.1659, 0.0064], ["Si", 0.4924, 0.5033, 0.9975], ["Si", 0.6682, 0.8326, 0.0088], ["Si", 0.5134, 0.9978, 0.9959], ["Si", 0.6655, 0.3279, 0.9983], ["Si", 0.8303, 0.6621, 0.9986], ["Si", 0.834, 0.1704, 0.9982], ["C", 0.1647, 0.6673, 0.0135], ["C", 0.3399, 0.9999, 0.0118], ["C", 0.1648, 0.164, 0.0122], ["C", 0.3279, 0.4964, 0.0132], ["C", 0.4988, 0.8304, 0.0138], ["C", 0.5005, 0.336, 0.0119], ["C", 0.6652, 0.6638, 0.0137], ["C", 0.8359, 0.0025, 0.0129], ["C", 0.6675, 0.165, 0.0125], ["C", 0.8312, 0.496, 0.0121], ["C", 0.9991, 0.8291, 0.0136], ["C", 0.0005, 0.3333, 0.012], ["Si", 0.1649, 0.6656, 0.0528], ["Si", 0.3353, 0.0001, 0.0529], ["Si", 0.1662, 0.1667, 0.0531], ["Si", 0.3313, 0.4986, 0.0525], ["Si", 0.4992, 0.8329, 0.0538], ["Si", 0.5004, 0.3344, 0.0529], ["Si", 0.6659, 0.6654, 0.0536], ["Si", 0.8343, 0.0012, 0.0536], ["Si", 0.6672, 0.1669, 0.0522], ["Si", 0.8337, 0.4989, 0.052], ["Si", 0.9997, 0.8316, 0.0529], ["Si", 0.0001, 0.3343, 0.0518], ["C", 0.1667, 0.5, 0.0662], ["C", 0.3333, 0.8333, 0.0662], ["C", 0.1667, 1.0, 0.0662], ["C", 0.3333, 0.3333, 0.0662], ["C", 0.5, 0.6667, 0.0662], ["C", 0.5, 0.1667, 0.0662], ["C", 0.6667, 0.5, 0.0662], ["C", 0.8333, 0.8333, 0.0662], ["C", 0.6667, 1.0, 0.0662], ["C", 0.8333, 0.3333, 0.0662], ["C", 0.0, 0.6667, 0.0662], ["C", 0.0, 0.1667, 0.0662], ["Si", 0.1667, 0.5, 0.1061], ["Si", 0.3333, 0.8333, 0.1061], ["Si", 0.1667, 1.0, 0.1061], ["Si", 0.3333, 0.3333, 0.1061], ["Si", 0.5, 0.6667, 0.1061], ["Si", 0.5, 0.1667, 0.1061], ["Si", 0.6667, 0.5, 0.1061], ["Si", 0.8333, 0.8333, 0.1061], ["Si", 0.6667, 1.0, 0.1061], ["Si", 0.8333, 0.3333, 0.1061], ["Si", 0.0, 0.6667, 0.1061], ["Si", 0.0, 0.1667, 0.1061], ["C", 0.1667, 0.6667, 0.1194], ["C", 0.3333, 0.0, 0.1194], ["C", 0.1667, 0.1667, 0.1194], ["C", 0.3333, 0.5, 0.1194], ["C", 0.5, 0.8333, 0.1194], ["C", 0.5, 0.3333, 0.1194], ["C", 0.6667, 0.6667, 0.1194], ["C", 0.8333, 0.0, 0.1194], ["C", 0.6667, 0.1667, 0.1194], ["C", 0.8333, 0.5, 0.1194], ["C", 0.0, 0.8333, 0.1194], ["C", 0.0, 0.3333, 0.1194], ["Si", 0.1667, 0.6667, 0.1591], ["Si", 0.3333, 0.0, 0.1591], ["Si", 0.1667, 0.1667, 0.1591], ["Si", 0.3333, 0.5, 0.1591], ["Si", 0.5, 0.8333, 0.1591], ["Si", 0.5, 0.3333, 0.1591], ["Si", 0.6667, 0.6667, 0.1591], ["Si", 0.8333, 0.0, 0.1591], ["Si", 0.6667, 0.1667, 0.1591], ["Si", 0.8333, 0.5, 0.1591], ["Si", 0.0, 0.8333, 0.1591], ["Si", 0.0, 0.3333, 0.1591], ["C", 1.0, 0.5, 0.1722], ["C", 0.1667, 0.8333, 0.1722], ["C", 0.0, 0.0, 0.1722], ["C", 0.1667, 0.3333, 0.1722], ["C", 0.3333, 0.6667, 0.1722], ["C", 0.3333, 0.1667, 0.1722], ["C", 0.5, 0.5, 0.1722], ["C", 0.6667, 0.8333, 0.1722], ["C", 0.5, 1.0, 0.1722], ["C", 0.6667, 0.3333, 0.1722], ["C", 0.8333, 0.6667, 0.1722], ["C", 0.8333, 0.1667, 0.1722], ["Si", 1.0, 0.5, 0.2121], ["Si", 0.1667, 0.8333, 0.2121], ["Si", 0.0, 0.0, 0.2121], ["Si", 0.1667, 0.3333, 0.2121], ["Si", 0.3333, 0.6667, 0.2121], ["Si", 0.3333, 0.1667, 0.2121], ["Si", 0.5, 0.5, 0.2121], ["Si", 0.6667, 0.8333, 0.2121], ["Si", 0.5, 1.0, 0.2121], ["Si", 0.6667, 0.3333, 0.2121], ["Si", 0.8333, 0.6667, 0.2121], ["Si", 0.8333, 0.1667, 0.2121], ["C", 0.1667, 0.6667, 0.2254], ["C", 0.3333, 0.0, 0.2254], ["C", 0.1667, 0.1667, 0.2254], ["C", 0.3333, 0.5, 0.2254], ["C", 0.5, 0.8333, 0.2254], ["C", 0.5, 0.3333, 0.2254], ["C", 0.6667, 0.6667, 0.2254], ["C", 0.8333, 0.0, 0.2254], ["C", 0.6667, 0.1667, 0.2254], ["C", 0.8333, 0.5, 0.2254], ["C", 0.0, 0.8333, 0.2254], ["C", 0.0, 0.3333, 0.2254], ["H", 0.1667, 0.6667, 0.248], ["H", 0.3333, 0.0, 0.248], ["H", 0.1667, 0.1667, 0.248], ["H", 0.3333, 0.5, 0.248], ["H", 0.5, 0.8333, 0.248], ["H", 0.5, 0.3333, 0.248], ["H", 0.6667, 0.6667, 0.248], ["H", 0.8333, 0.0, 0.248], ["H", 0.6667, 0.1667, 0.248], ["H", 0.8333, 0.5, 0.248], ["H", 0.0, 0.8333, 0.248], ["H", 0.0, 0.3333, 0.248], ["Dy", 0.8031, 0.8859, 0.8836], ["Dy", 0.3313, 0.631, 0.699], ["O", 0.4434, 0.8642, 0.7297], ["N", 0.1953, 0.8625, 0.6168], ["O", 0.5166, 0.779, 0.8503], ["Dy", 0.5734, 0.0987, 0.7606], ["O", 0.4363, 0.5274, 0.7303], ["O", 0.1758, 0.8504, 0.9659], ["O", 0.221, 0.1779, 0.8603], ["Dy", 0.8585, 0.2996, 0.6366], ["O", 0.4227, 0.0532, 0.9078], ["O", 0.0165, 0.9656, 0.9045], ["N", 0.7041, 0.318, 0.7809], ["Dy", 0.011, 0.7765, 0.8188], ["Dy", 0.6808, 0.6599, 0.6979], ["O", 0.8412, 0.6859, 0.6138], ["O", 0.33, 0.213, 0.611], ["O", 0.9168, 0.194, 0.832], ["O", 0.75, 0.2014, 0.7265], ["Dy", 0.6725, 0.1769, 0.9267], ["N", 0.4539, 0.196, 0.7305], ["O", 0.5525, 0.4236, 0.6769], ["N", 0.6672, 0.3049, 0.6145], ["Dy", 0.8893, 0.7594, 0.757], ["O", 0.0042, 0.6479, 0.779], ["O", 0.8333, 0.1647, 0.9638], ["O", 0.0152, 0.5124, 0.9638], ["O", 0.1585, 0.547, 0.7354], ["Dy", 0.5697, 0.7676, 0.7576], ["Dy", 0.4243, 0.8594, 0.8162], ["Dy", 0.2187, 0.7515, 0.7583], ["Dy", 0.7108, 0.5014, 0.8675], ["O", 0.3287, 0.6746, 0.9671], ["Dy", 0.1781, 0.5083, 0.9377], ["Dy", 0.2274, 0.4123, 0.7611], ["Dy", 0.229, 0.08, 0.7641], ["N", 0.5635, 0.7632, 0.6766], ["O", 0.12, 0.315, 0.6103], ["Dy", 0.9009, 0.4157, 0.7518], ["N", 0.5176, 0.5042, 0.8473], ["Dy", 0.9954, 0.8079, 0.9382], ["N", 0.6543, 0.6812, 0.9066], ["Dy", 0.3375, 0.972, 0.703], ["O", 0.3535, 0.6799, 0.7858], ["O", 0.1268, 0.7625, 0.9068], ["Dy", 0.3406, 0.8674, 0.9349], ["O", 0.2672, 0.4325, 0.6761], ["Dy", 0.4371, 0.6019, 0.8791], ["N", 0.7864, 0.8649, 0.7264], ["Dy", 0.0538, 0.6904, 0.6453], ["Dy", 0.4074, 0.289, 0.8306], ["O", 0.5377, 0.0765, 0.6749], ["N", 0.6687, 0.649, 0.7789], ["O", 0.7576, 0.5115, 0.7294], ["N", 0.8167, 0.6609, 0.9636], ["Dy", 0.0443, 0.2341, 0.8686], ["Dy", 0.8954, 0.0817, 0.791], ["Dy", 0.5565, 0.7376, 0.9453], ["Dy", 0.6884, 0.4874, 0.6374], ["O", 0.2444, 0.089, 0.6777], ["O", 0.3502, 0.9666, 0.7831], ["Dy", 0.23, 0.9936, 0.881], ["Dy", 0.6902, 0.9915, 0.698], ["O", 0.6058, 0.2911, 0.8441], ["O", 0.8312, 0.762, 0.8479], ["Dy", 0.3653, 0.0728, 0.6364], ["O", 0.1619, 0.2045, 0.7335], ["O", 0.8469, 0.0748, 0.6647], ["N", 0.2113, 0.8356, 0.846], ["Dy", 0.6387, 0.707, 0.8215], ["O", 0.9963, 0.0089, 0.611], ["N", 0.1583, 0.3245, 0.9606], ["O", 0.6502, 0.3125, 0.9641], ["N", 0.8503, 0.1184, 0.9003], ["O", 0.8281, 0.4293, 0.6663], ["O", 0.991, 0.9784, 0.9662], ["Dy", 0.5769, 0.4209, 0.7621], ["N", 0.9975, 0.5078, 0.6161], ["Dy", 0.834, 0.8924, 0.6398], ["O", 0.0022, 0.3085, 0.7754], ["Dy", 0.9848, 0.133, 0.9383], ["O", 0.5228, 0.5082, 0.6116], ["N", 0.4933, 0.5259, 0.9627], ["Dy", 0.0226, 0.9803, 0.7035], ["O", 0.9146, 0.5334, 0.8454], ["O", 0.1725, 0.4628, 0.8847], ["O", 0.2673, 0.7659, 0.672], ["Dy", 0.6505, 0.4904, 0.9386], ["Dy", 0.6564, 0.3039, 0.6988], ["O", 0.3502, 0.3099, 0.7858], ["Dy", 0.3406, 0.3046, 0.7019], ["N", 0.5364, 0.979, 0.9611], ["Dy", 0.1128, 0.6338, 0.8709], ["N", 0.6428, 0.9535, 0.7903], ["O", 0.655, 0.844, 0.6118], ["O", 0.3852, 0.7035, 0.9155], ["N", 0.0092, 0.9465, 0.7896], ["O", 0.8901, 0.7784, 0.6731], ["Dy", 0.7929, 0.315, 0.8224], ["O", 0.3387, 0.6404, 0.6132], ["Dy", 0.3131, 0.4283, 0.6324], ["Dy", 0.464, 0.8252, 0.6402], ["O", 0.5055, 0.0042, 0.6118], ["O", 0.7125, 0.3855, 0.9055], ["N", 0.1279, 0.8896, 0.7312]]}, "definitions": "The barrier for holes is the channel's valence edge less the insulator's, and that for electrons is the insulator's conduction edge less the channel's. By our own rule, the glass's valence edge passes over one filled level for every 20 anions, which in oxides usually puts it 0.2 to 0.7 eV under the highest, and with nitrogen can put it further. Its conduction edge passes over up to as many empty levels that are spread over fewer than ten atoms.", "run_times": ["r²SCAN and HSE06 on the channel's crystal in our DFT code (8 atoms): 8 s on 16 vCPUs (Intel Xeon).", "melt, quench and vibrations of the glass with PET-MAD, 6 runs (99 atoms): 1,450 to 2,124 s each on 4 vCPUs (AMD EPYC).", "r²SCAN relaxation of the glass in our DFT code, 6 runs (99 atoms): 302 to 860 s each on 16 vCPUs (Intel Xeon).", "levels of the glass in our DFT code, once with HSE06 and twice with dielectric-dependent PBE0, 6 runs (99 atoms): 347 to 723 s each on 16 vCPUs (Intel Xeon).", "melt and quench of the insulator on the channel with PET-MAD, 10 runs (273 atoms): 664 to 1,235 s each on 16 vCPUs (AMD EPYC, Intel Xeon).", "r²SCAN relaxation of the stack in our DFT code, 10 runs (369 atoms): 326 to 943 s each on 16 vCPUs (Intel Xeon)."]}